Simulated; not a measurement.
{"formula": "Lu2O2S", "space_group": "P-3m1", "property": "band gap under pressure", "method": {"name": "r²SCAN, from cells of slightly less and more volume with the shape and atoms relaxed, at 0 K", "program": "dft", "known_error": "In our tests of r²SCAN on nine mostly stiff crystals without moments, the gap's dE/d ln V was on average 1.0 eV from the measured one and its dE/dP 7 meV per GPa, though a soft crystal's error per GPa can be many times that."}, "notes": ["The remaining notes are on the crystal's structure and ground state.", "The gap in r²SCAN is typically 20 to 30% too narrow, by our tests."], "caution": "Some of these results are doubtful; see the notes after them.", "structure": {"cell": {"a": 3.699, "c": 6.479}, "sites": [["Lu", "2d", "1/3", "2/3", 0.283], ["O", "2d", "1/3", "2/3", 0.6294], ["S", "1a", 0, 0, 0]], "relaxed_in": "r²SCAN", "starting_structure": "a calculated one from the Materials Project"}, "values": {"gap_slope_with_pressure_meV_per_GPa": null, "gap_slope_with_log_volume_eV": null, "least_direct_gap_slope_with_log_volume_eV": -3.28, "hydrostatic_bulk_modulus_GPa": 137}, "ground_state": {"method": "r²SCAN", "program": "dft", "energy_above_hull_meV_per_atom": 0, "band_gap_eV": 3.48, "magnetic_order": "none"}, "notes_on_the_results": {"notes": ["With 2% less and more volume (steps of 0.02 in ln V), and the shape and atoms relaxed, the pressure changes by +2.85 and −2.62 GPa, which is a bulk modulus of 137 GPa. Each 1% of volume changes a by 0.32% and c by 0.35%.", "The r²SCAN gap changes by +32 meV when squeezed and by −41 meV when stretched. Those make no single slope, as the bottom of the conduction bands moves to another k-point when stretched. The squeezed side alone gives a dE/d ln V of −1.58 eV and the stretched side −2.05, and neither counts as a result.", "The least direct gap changes by +62 meV when squeezed and by −70 meV when stretched, so its dE/d ln V is −3.28 eV and its dE/dP is 24.0 meV per GPa."]}, "run_times": {"this_property": ["r²SCAN relaxation in a fixed cell, 5 runs (5 atoms, 576 k-points): from 14 s to 21 s (both of those: 4 steps) on 4 vCPUs (AMD EPYC), summing to 82 s.", "r²SCAN single point with band energies, 3 runs (5 atoms, 144 k-points, bands at 39 k-points): 7 to 13 s each on 4 vCPUs (AMD EPYC), summing to 29 s.", "Together these used 7.4 vCPU-minutes."]}}